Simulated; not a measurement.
{"formula": "NaI", "space_group": "Fm-3m", "property": "sound speeds, the Debye temperature, and rough estimates of the thermal conductivity", "method": {"name": "Christoffel's equation for sound, starting from the crystal as relaxed in RPBE", "program": "dft", "run_in": "RPBE", "by_quantity": ["Debye temperature, longitudinal speed of sound, transverse speed of sound: RPBE, from the elastic constants"], "in_general": "The elastic constants, from strained cells in the ground state's own method, give the speeds and the Debye temperature. Cahill's model gives the conductivity of a glass, and Slack's formula a rough one for the crystal, with no scattering calculated and the anharmonicity guessed from Poisson's ratio. In our test on 51 measured crystals, with r²SCAN's elastic constants, Slack's was typically off by a factor of 2.6, either way. The ground state's own program gives the stresses. Our own scripts fit the elastic constants to them, and apply the published formulas."}, "structure": {"cell": {"a": 6.704}, "sites": [["Na", "4a", 0, 0, 0], ["I", "4b", 0.5, 0.5, 0.5]], "relaxed_in": "RPBE", "starting_structure": "a measured one from the Crystallography Open Database"}, "values": {"longitudinal_sound_speed_of_a_polycrystal_in_km/s": 2.57, "shear_sound_speed_of_a_polycrystal_in_km/s": 1.46, "Debye_mean_of_the_sound_speeds_in_km/s": 1.63, "highest_sound_speed_in_any_direction_in_km/s": 2.59, "lowest_sound_speed_in_any_direction_in_km/s": 1.45, "acoustic_impedance_of_a_polycrystal_in_MRayl": 8.5, "Debye_temperature_from_the_elastic_constants_in_K": 144, "least_lattice_thermal_conductivity_at_300_K_by_Cahill's_model_in_W/(m_K)": 0.27, "lattice_thermal_conductivity_at_300_K_by_Slack's_formula_in_W/(m_K)": 2.1}, "notes_on_the_results": {"notes": ["Sound, from the elastic constants by the DFT code's RPBE: in a polycrystal 2.57 km/s lengthwise and 1.46 in shear, from a bulk modulus of 12.3 GPa, a shear modulus of 7.1 GPa and a density of 3.30 g/cm³. Its acoustic impedance is 8.5 MRayl.", "The three waves' speeds in km/s are 2.59, 1.45 and 1.45 along a. Over all directions they range from 1.45 to 2.59.", "Debye temperature: 144 K, from a mean speed of 1.63 km/s, which is over the single crystal's directions and weights the slowest waves most.", "Cahill's model gives 0.27 W/(m K) at 300 K for the conductivity that its lattice would have as a glass, which is roughly the least that it could have.", "Slack's formula gives 2.1 W/(m K) at 300 K, for 2 atoms in the primitive cell and a Grüneisen parameter of 1.55, which is only guessed from Poisson's ratio, 0.26. No scattering of phonons was calculated."]}, "run_times": {"this_calculation": ["RPBE relaxation in a fixed cell for the elastic constants, 2 runs (2 atoms, 6×6×6 k-mesh, 1 step): 2 s each on 4 vCPUs (Intel Xeon)."]}}